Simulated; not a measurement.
{"formula": "Fe3Ni2N", "space_group": "P4_132", "property": "magnetic ground state among collinear orders", "method": {"name": "r²SCAN", "program": "dft", "known_error": "On metals of V to Ni other than oxides and halides in our tests, it told rightly whether a magnet has a net moment or is an antiferromagnet in 82 of 96, made strong magnets' net moments 14% too large on average, and gave moments to 13 of 22 that have no magnetic order. Its competing phases and elements may have used any of our builds. Put on one zero, their energies agreed within 0.13 meV per atom in nine of ten, but about one magnetic run in fifty ended in another state."}, "notes": ["The moments are spins alone, and a site's is that within a sphere whose radius is about 0.4 of its atom's shortest bond.", "Moments that are too large can reverse the polarisation's sign, as they do in iron.", "In our tests r²SCAN made most magnetic metals' net moments too large, a few by over half. A weak moment can be several times too large, and even a large one may not be real."], "caution": "Some of these results are doubtful; see the notes after them.", "values": {"magnetic_order": "ferromagnetic", "kind_of_order_is_decided_in_this_method": true, "net_moment_μB_per_formula_unit": 9.45, "magnetisation_T": 1.8, "site_moments_μB": {"Fe": 2.6, "Ni": 0.87}, "spin_polarisation_at_fermi_level_percent": -86, "list_of_orders": [{"order": "parallel spins", "energy_meV_per_magnetic_atom": 0}, {"order": "spins opposed in none of the Fe–Fe pairs at 2.59 Å, half at 2.64 Å and half at 3.85 Å", "energy_meV_per_magnetic_atom": 121}, {"order": "spins opposed in 2/3 of the Fe–Fe pairs at 2.59 Å, 1/6 at 2.64 Å and 2/3 at 3.85 Å", "energy_meV_per_magnetic_atom": 123}, {"order": "spins opposed in 1/3 of the Fe–Fe pairs at 2.59 Å, 2/3 at 2.64 Å and 1/3 at 3.85 Å", "energy_meV_per_magnetic_atom": 128}, {"order": "spins opposed in 1/3 of the Fe–Fe pairs at 2.59 Å, 2/3 at 2.64 Å and all at 3.85 Å", "energy_meV_per_magnetic_atom": 151}]}, "structure": {"cell": {"a": 6.259}, "sites": [["Fe", "12d", 0.125, 0.2059, 0.4559], ["Ni", "8c", 0.0677, 0.0677, 0.0677], ["N", "4a", 0.375, 0.375, 0.375]], "relaxed_in": "r²SCAN", "starting_structure": "a calculated one from the Alexandria database"}, "ground_state": {"method": "r²SCAN", "program": "dft", "energy_above_hull_meV_per_atom": 48}, "notes_on_the_results": {"notes": ["By their coarse meshes of k-points, the list's energies can be several meV off.", "The polarisation is averaged over about 0.1 eV, and is negative since it favours the minority spin.", "The pairs that N bridges at over 140° are Fe–N–Fe at 3.85 Å (159°).", "This is the lowest state found from 12 collinear starts. The list's distances and energies, per Fe or Ni atom, are from rougher runs with fewer k-points, on the structure relaxed from parallel spins. With the two compared states relaxed and with the full k-points, the best other state (spins opposed in 2/3 of the pairs at 2.59 Å, 1/6 at 2.64 Å and 2/3 at 3.85 Å) lies 106 meV per Fe or Ni atom higher. The list leaves out further states, from +134 up."]}}